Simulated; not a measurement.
{"formula": "CuAlTeS", "space_group": "Cc", "property": "surface energy and band edges", "of": {"face": "(1 1 -1)", "terminations": ["S, with Al at 0.41 Å beneath it as cut", "Cu, with S at 0.65 Å and Cu at 0.99 Å beneath it as cut"]}, "method": {"name": "r²SCAN on a slab, with HSE06 for the band edges that are marked so", "program": "dft", "known_error": "In our tests on ten faces, ionisation energies were on average 0.4 eV off in HSE06 and 0.8 in r²SCAN, and up to 1.1 and 1.7 too low (MgO), and seven faces' affinities 0.3 and 0.4 eV off on average, and up to 0.9 and 1.2; the surface energy is untested."}, "notes": ["The cut breaks 5.6 Cu–S (2.31 to 2.32 Å), 2.8 Al–S (2.29 Å) and 2.8 Cu–Te (2.60 Å) bonds per nm², for the two new faces together.", "The slab's two sides differ, so its energy and stress are their means, and any pair of numbers is in the order of the terminations.", "The slab is bare and stoichiometric. A learned potential (PET-OMat) chose its cut and starting positions, from which r²SCAN relaxed it, with its middle held. A reconstruction may have been missed.", "The values leave out spin–orbit coupling.", "The remaining notes are on the crystal's structure and ground state.", "r²SCAN puts Cu's and Ag's filled d levels too high, so such a compound's gap is typically 0.6 to 1.1 eV too narrow, and can close."], "caution": "Some of these results are doubtful; see the notes after them.", "values": {"mean_surface_energy_J_per_m2": 0.51, "ionisation_energy_eV": [5.13, 5.16], "electron_affinity_eV": [3.31, 3.33], "ionisation_energy_hse06_eV": [5.69, 5.66], "electron_affinity_hse06_eV": [3.21, 3.18], "mean_tensile_surface_stress_averaged_over_directions_N_per_m": -0.8, "outer_atoms_move_out_from_slab_middle_A": [{"S": -0.12}, {"Cu": -0.88}]}, "structure": {"cell": {"a": 8.003, "b": 8.001, "c": 6.83, "beta": 124.73}, "sites": [["Cu", "4a", 0, 0.1511, 0], ["Al", "4a", 0.0449, 0.3941, 0.4986], ["Te", "4a", 0.148, 0.121, 0.7497], ["S", "4a", 0.15, 0.3788, 0.249]], "relaxed_in": "r²SCAN", "starting_structure": "a calculated one from the Open Quantum Materials Database", "slab": {"atoms": 32, "thickness_A": 20.1, "surface_cell": {"a": 5.66, "b": 6.89, "gamma": 113.5}}}, "ground_state": {"method": "r²SCAN", "program": "dft", "energy_above_hull_meV_per_atom": 45, "magnetic_order": "none"}, "notes_on_the_results": {"notes": ["Relaxing moves Cu atoms by up to 1.1 Å, so the values are of a face that has rearranged, and may no longer end as it was cut.", "Another cut of this face gives 0.46 J/m², as the mean of its two sides."]}, "run_times": {"this_property": ["The learned potential PET-OMat, first guess at the structure, which DFT may not use (8 atoms): 8 s on 4 vCPUs (AMD EPYC).", "The learned potential PET-OMat, screening and relaxations of candidate slabs, 3 runs (at most 128 atoms): from 64 s (1 face) to 4.0 min (13 faces) on 16 vCPUs (AMD EPYC), summing to 6.3 min.", "r²SCAN relaxation in a fixed cell, 2 runs (24 atoms, 9 k-points, cell with vacuum, 5 steps): 22 to 30 s each on 16 vCPUs (AMD EPYC).", "r²SCAN relaxation in a fixed cell (24 atoms, 9 k-points, cell with vacuum, 6 steps): 47 s on 4 vCPUs (AMD EPYC 9R45).", "r²SCAN relaxation in a fixed cell (24 atoms, 9 k-points, cell with vacuum, 5 steps): 4 s on one H100 GPU.", "r²SCAN single point, 5 runs: from 11 s (8 atoms, 60 k-points) to 2.4 min (24 atoms, 9 k-points, cell with vacuum) on 4 vCPUs, summing to 4.4 min.", "r²SCAN single point (24 atoms, 12 k-points, cell with vacuum): 19 s on 16 vCPUs (AMD EPYC).", "r²SCAN single point (24 atoms, 12 k-points, cell with vacuum): 3 s on one H100 GPU.", "r²SCAN relaxation in a fixed cell, 6 runs (9 k-points, cell with vacuum): from 21 s (24 atoms, 5 steps) to 31 s (32 atoms, 5 steps) on 16 vCPUs (AMD EPYC), summing to 2.6 min.", "r²SCAN single point, 9 runs (cell with vacuum): from 13 s (24 atoms, 12 k-points) to 22 s (32 atoms, 12 k-points) on 16 vCPUs (AMD EPYC), summing to 2.8 min.", "r²SCAN single point, 5 runs (24 atoms, cell with vacuum): from 8 s (4 k-points) to 24 s (6 k-points) on 4 vCPUs (AMD EPYC), summing to 95 s.", "r²SCAN single point with band energies, 5 runs (cell with vacuum): from 39 s (40 atoms, 9 k-points, bands at 20 k-points) to 64 s (32 atoms, 12 k-points, bands at 29 k-points) on 16 vCPUs (AMD EPYC), summing to 4.3 min.", "r²SCAN single point with band energies, 2 runs (8 atoms, bands at 1 k-point): 5 s (45 k-points) and 6 s (60 k-points) on 4 vCPUs (AMD EPYC).", "HSE06 single point with band energies (8 atoms, 60 k-points, bands at 2 k-points): 17 s on 16 vCPUs (AMD EPYC).", "HSE06 single point, 5 runs (24 atoms, cell with vacuum): from 26 s (4 k-points) to 40 s (6 k-points) on 16 vCPUs (AMD EPYC), summing to 2.8 min.", "Together these used 5.9 vCPU-hours and 7 s of an H100.", "These runs were for 5 cuts of its faces together."]}}